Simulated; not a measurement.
{"formula": "AlV3O9", "space_group": "C2/c", "property": "orbital make-up of the electronic states", "method": {"name": "r²SCAN, with Löwdin's projections of the states", "program": "our DFT code", "known_error": "In our tests on 61 crystals, our DFT code and VASP agreed within 0.05 eV on a centre and 1 point on a share nine times in ten, but another choice of orbitals often changes a share by 10 to 60% of itself, and typically moves a centre by 0.1 eV, or by 0.3 for an early metal's d and 0.7 for a metal's p."}, "notes": ["Our DFT code projects the states on free atoms' orbitals, made orthogonal by Löwdin's method, and our own script averages over energy, so counts and shares are approximate.", "A shell's centre is the mean energy of the middle 80% of its filled states, over all its element's atoms, and its marks are the means around their 10% and 90% points. Its count includes its share of the bonds, so a formally empty shell has one too.", "What a shell has below the lowest energy that is counted, as in the 2s bands of N, O and F, is left out, so its count can be short.", "Energies are from the valence-band top, and states are counted down to −12 eV. A shell may have gaps between its marks, so its centre is a mean and needn't be a level. Weight in a distant band can pull a mark far out, and the centre too.", "The shares of the highest filled and the lowest empty state are means over any states that are degenerate with them. Those within 0.3 eV can differ, since a flatter band nearby can outweigh that state.", "The rest of the states lies in shells that aren't named, such as most elements' outer s, or in no orbital, as between the atoms. Most metals' empty p shells aren't projected on, so their neighbours' counts and shares take in part of that weight.", "The remaining notes are on the crystal's structure and ground state.", "In our tests on thirteen oxides of pentavalent V, the gap in r²SCAN was from 13% narrower than the measured one to 30% wider, and more often wider."], "structure": {"cell": {"a": 13.838, "b": 6.852, "c": 9.839, "beta": 125.85}, "sites": [["Al", "4c", 0.25, 0.25, 0], ["V", "4e", 0, 0.4857, 0.25], ["V", "8f", 0.1248, 0.1031, 0.1823], ["O", "4a", 0, 0, 0], ["O", "8f", 0.0733, 0.3337, 0.1937], ["O", "8f", 0.1033, 0.3762, 0.9075], ["O", "8f", 0.1693, 0.0355, 0.8475], ["O", "8f", 0.2333, 0.1294, 0.1586]], "relaxed_in": "r²SCAN", "starting_structure": "a calculated one from the Alexandria database"}, "values": {"filled_shells": {"Al 3p": {"electrons_per_atom": 0.6, "centre_eV": -4.01, "lower_mark_eV": -4.4, "upper_mark_eV": -2.6}, "V 3d": {"electrons_per_atom": 2.9, "centre_eV": -3.36, "lower_mark_eV": -4.6, "upper_mark_eV": -1.6}, "O 2p": {"electrons_per_atom": 4.8, "centre_eV": -2.32, "lower_mark_eV": -4.4, "upper_mark_eV": -0.5}}, "shares_within_0.3_eV_of_the_valence_band_top_percent": {"O 2p": 97, "V 3d": 2, "the rest": 1}, "shares_within_0.3_eV_of_the_conduction_band_bottom_percent": {"V 3d": 77, "O 2p": 19, "the rest": 4}, "shares_of_the_highest_filled_state_percent": {"O 2p": 97, "V 3d": 1, "the rest": 1}, "shares_of_the_lowest_empty_state_percent": {"V 3d": 80, "O 2p": 16, "Al 3p": 1, "the rest": 3}}, "ground_state": {"method": "r²SCAN", "program": "our DFT code", "energy_above_hull_meV_per_atom": 5, "magnetic_order": "none"}, "run_times": {"this_property": ["Our DFT code, r²SCAN single point with density of states (26 atoms, 5×5×5 k-mesh, 10×10×10 k-mesh for the density of states): 2.2 min on 16 vCPUs (Intel Xeon)."]}}